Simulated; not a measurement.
{"formula": "Cu4SiP8", "space_group": "I4_1/a", "property": "lattice thermal conductivity", "of": {"temperature_K": 300}, "method": {"name": "the phonons' Boltzmann equation with three-phonon, four-phonon and isotope scattering, and wave-like tunnelling between branches, on forces from r²SCAN", "program": "The DFT code, phono3py 4.13 and FourPhonon 1.3, with our own scripts for the force constants", "known_error": "In our test of r²SCAN near 300 K on 7 crystals with such strongly damped phonons, it was typically a factor of 1.4 from the measured value, and mostly too low."}, "notes": ["The crystal is taken as perfectly ordered, and any mixing of its elements on one kind of site, as in a solid solution, would usually lower the conductivity, and greatly if their masses differ widely.", "The conductivity is a mean over directions, for the perfect lattice as it is at 0 K, whether or not that survives to this temperature.", "The force constants were fitted to the forces in 54 randomly displaced supercells, with Born charges found by perturbation theory with r²SCAN.", "The strongest bonds set the cubic forces' share, which says little of a loosely held atom.", "The carriers' medians are weighted by the heat that each mode carries, and that of the free path needn't be the product of the other two. These medians follow whichever modes still carry the heat, so more scattering can raise them.", "Branches are counted from the lowest at each wavevector.", "The phonons' mesh has 162 wavevectors, and a listed mode's share of the heat is that of all its equivalent wavevectors together. The modes nearest Γ also stand for the longer waves that the mesh misses, so their shares, and those of the lowest frequencies, depend on the mesh. The four-phonon rates are sampled at random, so the lifetime and share of a mode that is scattered mostly that way can be far off.", "Tunnelling between branches is in the conductivity, and is left out of the shares of the heat and of the medians.", "An element's sites are numbered in the order in which the structure lists them.", "Wavevectors q are in the reciprocal axes of the conventional cell.", "The remaining notes are on the crystal's structure and ground state.", "The gap in r²SCAN is typically 20 to 30% too narrow, by our tests."], "caution": "Some of these results are doubtful; see the notes after them.", "values": {"conductivity_W_per_m_K": 1.1, "conductivity_by_axis_W_per_m_K": {"a": 0.91, "b": 0.91, "c": 1.6}, "isotopically_pure_conductivity_W_per_m_K": 1.1, "conductivity_in_100_nm_grains_W_per_m_K": 0.83, "conductivity_by_axis_within_one_100_nm_grain_W_per_m_K": {"a": 0.75, "b": 0.75, "c": 0.98}, "frequency_below_which_heat_is_carried_in_100_nm_grains_cm-1": {"50%": 61, "90%": 248}, "percent_of_heat_by_the_lowest_three_branches_in_100_nm_grains": 50, "lattice_thermal_diffusivity_mm2_per_s": 0.52, "isochoric_heat_capacity_MJ_per_m3_K": 2.18, "heat_carriers": {"median_free_path_nm": 40, "median_speed_km_per_s": 3.4, "median_lifetime_ps": 12, "percent_of_heat_capacity_that_carries_half_the_heat": 0.11}, "frequency_below_which_heat_is_carried_cm-1": {"50%": 40, "90%": 208}, "percent_of_heat_by_frequency_cm-1": {"0 to 50": 55, "50 to 100": 24, "100 to 150": 5, "150 to 200": 5, "200 to 250": 5, "250 to 300": 2, "over 300": 5}, "percent_of_heat_by_branch": {"1": 22, "2": 43, "3": 2, "4": 1, "5": 3, "6": 4, "7 to 78": 26}, "modes_that_carry_the_most_heat": [{"branch": 2, "at": "q = (1/3, 0, 0)", "equivalent_wavevectors": 4, "frequency_cm-1": 38, "speed_km_per_s": 3.9, "lifetime_ps": 19, "percent_of_heat": 16.9}, {"branch": 1, "at": "q = (0, 0, 1/9)", "equivalent_wavevectors": 2, "frequency_cm-1": 27, "speed_km_per_s": 4.0, "lifetime_ps": 52, "percent_of_heat": 14.9}, {"branch": 2, "at": "q = (0, 0, 1/9)", "equivalent_wavevectors": 2, "frequency_cm-1": 27, "speed_km_per_s": 4.0, "lifetime_ps": 52, "percent_of_heat": 14.9}, {"branch": 2, "at": "q = (1/3, 1/3, 0)", "equivalent_wavevectors": 4, "frequency_cm-1": 52, "speed_km_per_s": 3.4, "lifetime_ps": 11, "percent_of_heat": 5.8}, {"branch": 2, "at": "q = (0, 0, 2/9)", "equivalent_wavevectors": 2, "frequency_cm-1": 52, "speed_km_per_s": 3.4, "lifetime_ps": 13, "percent_of_heat": 2.4}, {"branch": 1, "at": "q = (0, 0, 2/9)", "equivalent_wavevectors": 2, "frequency_cm-1": 52, "speed_km_per_s": 3.4, "lifetime_ps": 13, "percent_of_heat": 2.4}, {"branch": 6, "at": "q = (2/3, 1/3, 0)", "equivalent_wavevectors": 4, "frequency_cm-1": 78, "speed_km_per_s": 2.4, "lifetime_ps": 8.5, "percent_of_heat": 1.5}, {"branch": 7, "at": "q = (2/3, 1/3, 0)", "equivalent_wavevectors": 4, "frequency_cm-1": 78, "speed_km_per_s": 2.6, "lifetime_ps": 6.0, "percent_of_heat": 1.4}], "heat_capacity_weighted_anharmonic_linewidth_percent_of_frequency": 4.1, "that_linewidth_without_four_phonon_scattering_percent": 2.2, "cubic_forces_at_classical_thermal_displacements_percent_of_harmonic": 18, "four_phonon_percent_of_heat_carrying_phonons_scattering": 19, "tunnelling_percent_of_conductivity": 23}, "structure": {"origin_choice": 2, "cell": {"a": 12.182, "c": 5.7}, "sites": [["Cu", "16f", 0.0121, 0.0481, 0.6893], ["Si", "4a", 0, 0.25, 0.125], ["P", "16f", 0.0886, 0.1356, 0.3715], ["P", "16f", 0.1536, 0.4776, 0.1041]], "relaxed_in": "r²SCAN", "starting_structure": "a calculated one from the Materials Project"}, "ground_state": {"method": "r²SCAN", "program": "dft", "energy_above_hull_meV_per_atom": 8, "magnetic_order": "none"}, "notes_on_the_results": {"notes": ["The conductivity would be 46% higher without four-phonon scattering, and unchanged in the relaxation-time approximation. The rise without four-phonon scattering is more than those collisions' share suggests, partly since it rests on modes with little other scattering, which are sampled coarsely.", "Our own correction for the longest sound waves, which phono3py's mesh samples poorly, gives 13% of the conductivity.", "The grains' walls are taken to scatter every phonon. The conductivity in grains includes 0.26 W/(m K) of tunnelling, which was calculated again with the walls' scattering added to the modes' widths. The values by axis within one grain include tunnelling.", "Tunnelling isn't calculated again for the mean values without four-phonon scattering and with one isotope of each element, but is held at 0.26 W/(m K).", "By the fitted force constants, the lowest optical mode at Γ is 67 cm⁻¹, moving the atoms mostly perpendicular to c, with 92% of its kinetic energy on Cu; and the lowest mode of the waves that double the cell, at q = (1/2, 1/2, 0), is 52 cm⁻¹, moving the atoms mostly perpendicular to c, with 70% of its kinetic energy on Cu and 27% on P (15% on P1 and 12% on P2). A mode can be low because its atoms are heavy, so these shares needn't show which atom is held most loosely.", "At 300 K its phonons are strongly damped. Heat then also shifts their frequencies, which is left out, and can change the value by a third or more.", "A separate calculation of its harmonic spectrum, by frozen waves, found no imaginary mode at its own wavevectors."]}, "run_times": {"this_property": ["Drawing of randomly displaced supercells: 2 s on 4 vCPUs (Intel Xeon).", "r²SCAN single point, 58 runs: from 11 s (78 atoms, 4 k-points) to 73 s (130 atoms, 9 k-points) on 16 vCPUs (AMD EPYC), summing to 25 min.", "r²SCAN DFPT permittivity and Born charges with their ground state (26 atoms, 45 k-points, further k-points of its own for the field's response): 42 s on 16 vCPUs (AMD EPYC).", "phono3py and FourPhonon, phonon Boltzmann transport with three-phonon scattering and randomly sampled four-phonon processes, after a fit of force constants to given forces (26 atoms, 162 three-phonon q-points): 5.2 min on 16 vCPUs (Intel Xeon).", "Together these used 8.2 vCPU-hours."]}}